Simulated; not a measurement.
{"step": "NCCN* → 2 CN*", "face": "Mo(110)", "about": "Part of a survey of atoms and small clusters of C, B, Si and P, some with N or O, which a precursor or co-reactant might leave in the thermal atomic layer deposition of Mo on itself. The slab was cut from the crystal at rev-vdW-DF2's lattice (a = 3.149 Å), and is 6.7 Å thick, with its lowest 50% of atoms held. In rev-vdW-DF2's tests of this slab with Cl, CO and an adatom, a finer k-mesh than the energies' moved an energy of adsorption by up to 0.03 eV (1.5%), a wider cell (where the site was the same) by 0.02 eV (0.8%), and more held layers by 0.02 eV (0.9%), where the percentages are of those energies' mean size. ", "method": "Plane-wave PAW DFT in our DFT code. rev-vdW-DF2 made the structures and vibrations, from starts that learned potentials proposed, and r²SCAN+rVV10, optB88-vdW and RPBE are single points on those structures. optB88-vdW is close kin to rev-vdW-DF2, so their agreement shows little, and RPBE has no dispersion, so it binds large fragments too weakly. A star marks what is adsorbed. Each fragment is alone in its cell on a clean face, where a film that grows is crowded and rough. Energies are electronic, with no zero-point energy unless they say so. The slab is Mo64, with its lowest 32 atoms held, in a cell of 1.12 nm² by 22.5 Å, with a dipole correction. Its k-mesh is 2×2 shifted for structures and 3×3 for energies, which are extrapolated from a Gaussian smearing of 0.2 eV. Each energy had a search for lower electronic states. rev-vdW-DF2's also tested for a magnet, and the other methods have spin only where it found one. Wavenumbers are with the slab held still, so by the reduced mass the stretch of a bond to one of its atoms is too low, by up to about half where that atom is much the lighter. Reactants and products are each at their lowest found, and apart, from runs that aren't among those timed here. Atoms count as bonded within 1.22 times the sum of their covalent radii plus 0.1 Å, and hollows of different stacking aren't told apart.", "search": "The learned potential PET-MAD began 18 scans and 40 guesses with the bonds half made, and refined the lowest, which it also tried at 24 other places. Another learned potential climbed from 32 copies of the lowest tops. DFT tried 1 of the lowest paths, and a lower one may exist. Moves between sites and conformers are taken to be faster than the step. One calculator jumped between all these structures, which is the likely cause of any warning on its trajectory's energy.", "known_errors": ["Against 15 barriers of small molecules on Ru, Rh, Ir and NiAl, derived from measurements (three are those of functionals that match molecular beams, one of them RPBE), the mean absolute error was 0.41 eV (46% of the mean size) in rev-vdW-DF2, 0.50 (55%) in r²SCAN+rVV10, 0.35 (39%) in optB88-vdW and 0.16 (18%) in RPBE. On average rev-vdW-DF2 put the 7 from the gas 0.56 eV (77%) too low, the 5 splittings on the surface 0.29 eV (31%) too low and the 3 recombinations 0.28 eV (22%) too high. In rev-vdW-DF2, 29 differences between them of over 0.2 eV (0.87 on average) were 58% off, and 86% had the right sign. So rev-vdW-DF2 missed our pass mark (0.2 eV and 25%, with differences under 50% off and 85% right in sign). RPBE met it. Trends between faces are barely tested. No measured case had a halogen, a precursor or a large ligand, or was on Mo or a silicide.", "No measured case had B, Si, P, a bare cluster or a C–C scission, and the error in an energy of formation grows with each atom.", "A random 162 steps were searched again on PET-MAD alone, about three times as hard and from another seed. In rev-vdW-DF2 its top was over 0.1 eV lower (about 14% of a typical barrier) in 24, and that much higher in 11. Only 10 of the lower ones were converged saddles that lead to the products, and those were at most 0.5 eV lower.", "As a test of the program alone, VASP made r²SCAN+rVV10 single points on the same structures for 1099 steps of smaller fragments without spin. Its barriers differed from our DFT code's by a mean 0.004 eV (0.6% of their mean size), and by at most 0.03."], "outcome": "The top is a saddle that was converged on DFT's forces, with a negative curvature along its mode. DFT relaxations from its two sides gave the structures before and after it. Those could stop at 0.05 eV/Å, so either may be a shelf and no true minimum.", "top_above_the_reactants_eV": {"rev-vdW-DF2": 0.42, "r²SCAN+rVV10": 0.44, "optB88-vdW": 0.4, "RPBE": 0.42, "range": "0.04 eV, 10% of their mean size (0.04 eV without RPBE)"}, "reaction_energy_eV": {"rev-vdW-DF2": -1.04, "r²SCAN+rVV10": -1.12, "optB88-vdW": -1.1, "RPBE": -1.1, "range": "0.08 eV, 7% of their mean size (0.08 eV without RPBE)", "signs": "agree"}, "rates": {"about": "By transition-state theory, at kT/h over the highest in free energy of the top and the two sides, with no tunnelling, diffusion or count of equivalent paths. Where two fragments meet, a constant is per site, and is to be multiplied by both coverages. The adsorbate's atoms vibrate harmonically on a rigid slab, with imaginary modes and those under 50 cm⁻¹ raised to that, which understates the entropy of what is loosely bound.", "°C": [200, 300, 400], "forward": {"rev-vdW-DF2_zero_point_change_to_the_top_eV": -0.05, "rev-vdW-DF2_prefactor_over_the_top_at_300_°C_per_s": "1.2e+13", "log10_rate_constant_per_s": {"rev-vdW-DF2": [9.0, 9.8, 10.3], "r²SCAN+rVV10": [8.8, 9.6, 10.2], "optB88-vdW": [9.3, 10.0, 10.5], "RPBE": [9.1, 9.8, 10.4], "range": [0.5, 0.4, 0.3], "range_without_RPBE": [0.5, 0.4, 0.3]}}, "backward": {"rev-vdW-DF2_zero_point_change_to_the_top_eV": -0.03, "rev-vdW-DF2_prefactor_over_the_top_at_300_°C_per_s": "8.9e+12", "log10_rate_constant_per_s": {"rev-vdW-DF2": [-2.3, 0.4, 2.3], "r²SCAN+rVV10": [-3.4, -0.5, 1.5], "optB88-vdW": [-2.7, 0.0, 2.0], "RPBE": [-2.9, -0.1, 1.9], "range": [1.1, 0.9, 0.8], "range_without_RPBE": [1.1, 0.9, 0.8]}}}, "in_rev-vdW-DF2": {"apart": {"NCCN*": "N to 3 Mo (×2); C to 3 Mo (×2)", "CN*": "C to 3 Mo; N to 3 Mo"}, "along_the_path": {"before": {"eV_against_the_top_on_the_structures_mesh": -0.43, "parting_C2–C3_Å": 1.46, "bonded": "N to 3 Mo (×2); C to 3 Mo (×2)"}, "top": {"eV_against_the_top_on_the_structures_mesh": 0.0, "parting_C2–C3_Å": 1.93, "bonded": "N to 3 Mo (×2); C to 3 Mo (×2)"}, "after": {"eV_against_the_top_on_the_structures_mesh": -0.24, "parting_C2–C3_Å": 2.44, "bonded": "N to 3 Mo (×2); C to 3 Mo (×2)"}}, "at_the_top": {"bonds_to_the_slab_Å": {"N1–Mo(s)": [2.09, 2.21, 2.26], "C2–Mo(s)": [2.12, 2.26, 2.34], "C3–Mo(s)": [2.12, 2.26, 2.34], "N4–Mo(s)": [2.09, 2.21, 2.26]}, "own_bonds_Å": {"N1–C2": 1.3, "C3–N4": 1.3}, "bader_charge_e": -2.35, "bader_charges_e": {"N1": -1.3, "C2": 0.13, "C3": 0.13, "N4": -1.3}, "work_function_eV": {"clean": 4.84, "with_it": 4.96}, "d_band_centre_of_the_bonded_atoms_when_clean_eV": -0.21, "largest_move_of_a_slab_atom_Å": 0.18, "wavenumbers_cm-1": "336i 302 329 353 368 378 399 401 426 501 1283 1311", "structure_Å": "N1 0.00 0.00 1.40; C2 -1.07 0.73 1.47; C3 -0.85 2.65 1.47; N4 -1.92 3.39 1.40; Mo(s) 1.36 -0.91 0.10; Mo(s) 0.52 1.78 0.11; Mo(s) -1.44 -0.95 0.01; Mo(s) -2.44 1.61 0.11; Mo(s) -0.48 4.34 0.01; Mo(s) -3.29 4.30 0.10"}}, "run_times": ["a search for a fragment's poses with the learned potential PET-MAD (68 atoms): 338 s on 16 vCPUs (Intel Xeon).", "a search for a step's saddles with the learned potential PET-MAD (68 atoms): 596 s on 16 vCPUs (AMD EPYC).", "rev-vdW-DF2 search for a saddle and its ends in our DFT code, with the learned potential PET-MAD choosing the steps (68 atoms): 620 s on 16 vCPUs (Intel Xeon).", "rev-vdW-DF2 relaxation of a slab in our DFT code (64 atoms): 29 s on 16 vCPUs (AMD EPYC).", "rev-vdW-DF2 single point on a slab in our DFT code, with a search for lower electronic states, 3 runs (64 to 68 atoms): 19 to 277 s each on 16 vCPUs (AMD EPYC).", "r²SCAN+rVV10 single point on a slab in our DFT code, with a search for lower electronic states, 2 runs (64 to 68 atoms): 123 to 199 s each on 16 vCPUs (AMD EPYC, Intel Xeon).", "optB88-vdW single point on a slab in our DFT code, with a search for lower electronic states, 2 runs (64 to 68 atoms): 37 to 38 s each on 16 vCPUs (AMD EPYC).", "RPBE single point on a slab in our DFT code, with a search for lower electronic states, 2 runs (64 to 68 atoms): 32 to 42 s each on 16 vCPUs (AMD EPYC).", "searches for saddles and their ends with a learned potential, and not DFT (68 atoms): 15 s on one shared H100.", "rev-vdW-DF2 force constants of an adsorbate by finite differences in our DFT code (68 atoms): 625 s on 16 vCPUs (AMD EPYC)."]}